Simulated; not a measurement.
{"formula": "VTeSe4", "space_group": "C2/m", "property": "relaxed structure and formation energy", "method": {"name": "r²SCAN+rVV10", "program": "dft", "known_error": "On layered crystals in our tests, it missed measured formation enthalpies by 0.08 eV per atom and volumes by 1.9% on average. Its competing phases and elements may have used any of our builds. Put on one zero, their energies agreed within 0.13 meV per atom in nine of ten, but about one magnetic run in fifty ended in another state."}, "notes": ["A learned potential took the relaxation's first steps, and DFT finished it. No distortion of lower symmetry was looked for, except any that an order of spins or orbitals brings, so the crystal may be unstable against one.", "The values with spin–orbit coupling rest on a further run, with no atom moved and the spins started along c. All the others leave it out.", "The hull is built from a list of measured and predicted phases of these elements, in the same method. Most of those were relaxed by a learned potential and then loosely by DFT, which in a few left the potential's cell as it was.", "In our tests the cohesive energies of 22 transition metals missed by 0.4 eV per atom on average, and a compound carries its elements' errors in proportion.", "The states at the Fermi level are averaged over about 0.1 eV.", "A label such as Se1 counts that element's sites, in the structure's order.", "The formation energy is relative to bcc V, trigonal Te and trigonal Se.", "Our list of phases has no other structure of this formula, so none was compared.", "Without a U, r²SCAN+rVV10 can turn an insulating sulfide or selenide with moments into a metal, as r²SCAN did GaV₄S₈ in our tests, though most such metals had no gap in HSE06 either.", "r²SCAN+rVV10 can give a metal moments that are too large, or that the real one lacks, and can choose the wrong order."], "caution": "Some of these results are doubtful; see the notes after them.", "structure": {"cell": {"a": 12.303, "b": 3.661, "c": 6.659, "beta": 99.14}, "sites": [["V", "2a", 0, 0, 0], ["Te", "2d", 0, 0.5, 0.5], ["Se", "4i", 0.1282, 0, 0.3407], ["Se", "4i", 0.3807, 0, 0.1174]], "relaxed_in": "r²SCAN+rVV10", "before_relaxation": {"source": "a calculated one from the Open Quantum Materials Database", "space_group": "P-1", "cell": {"a": 3.663, "b": 6.706, "c": 6.732, "alpha": 99.02, "beta": 90.03, "gamma": 104.38}, "sites": [["V", "1a", 0, 0, 0], ["Te", "1f", 0.5, 0, 0.5], ["Se", "2i", 0.1098, 0.2417, 0.3337], ["Se", "2i", 0.3976, 0.7737, 0.1151]]}}, "values": {"formation_energy_eV_per_atom": -0.408, "energy_above_hull_meV_per_atom": 28, "cohesive_energy_eV_per_atom": 3.45, "band_gap_eV": 0.0, "states_at_fermi_level_per_eV_per_atom": 0.18, "unenhanced_sommerfeld_coefficient_mJ_per_K2_per_mol_of_atoms": 0.42, "density_g_per_cm3": 5.54, "volume_Å3_per_atom": 24.68, "magnetic_order": "ferromagnetic", "kind_of_order_is_decided_in_this_method": false, "net_moment_μB_per_formula_unit": 1.11, "formation_energy_with_spin_orbit_eV_per_atom": -0.402, "band_gap_with_spin_orbit_eV": 0.0, "states_at_fermi_level_with_spin_orbit_per_eV_per_atom": 0.18, "dimensions_of_bonding": 2, "is_polar": false, "nearest_neighbours_Å": {"V–Se": 2.55, "Te–Se": 2.73}, "neighbours": {"V": "6 Se at 2.55 Å [VSe₆ octahedron]", "Te": "6 Se (2 at 2.73 and 4 at 2.74 Å) [TeSe₆ octahedron, angles 84 to 96°]", "Se1": "1 V at 2.55 Å and 2 Te at 2.74 Å", "Se2": "2 V at 2.55 Å and 1 Te at 2.73 Å"}, "shortest_distances_of_other_pairs_Å": {"V–V": 3.66}, "lowest_mixture_of_other_formulas": [{"formula": "V2Se9", "space_group": "C2/c", "share_of_atoms": 0.601, "formation_energy_eV_per_atom": -0.471, "structure_is_from": "the Materials Project"}, {"formula": "Te2Se", "space_group": "C2", "share_of_atoms": 0.25, "formation_energy_eV_per_atom": -0.019, "structure_is_from": "our own calculations"}, {"formula": "V5Se8", "space_group": "C2/m", "share_of_atoms": 0.149, "formation_energy_eV_per_atom": -0.987, "structure_is_from": "the Materials Project"}], "energy_above_that_mixture_meV_per_atom": 28}, "notes_on_the_results": {"notes": ["The crystal's relaxation began in space group P-1 with 6 atoms in the primitive cell, and ended within 0.03 Å of the higher symmetry of space group C2/m.", "Through its 6 Se, V shares edges with 2 V and 4 Te. Through its 6 Se, Te shares edges with 4 V and 2 Te.", "The strongest bonds, judged by their lengths, form layers, and the shortest contact between those is Se–Se at 3.65 Å.", "The magnetic order is undecided, since the lowest states are too close to rank with confidence.", "It has no gap, as the valence and conduction bands overlap, by at least 0.61 eV.", "With spin–orbit coupling it has no gap, as the valence and conduction bands, of both spins together, overlap by at least 0.37 eV. Without it there is none, as they overlap by at least 0.47 eV. The two overlaps come from different k-points, so a change in them needn't all be the coupling's."]}, "run_times": {"relaxation_and_ground_state": ["The learned potential PET-OMat, first guess at the structure, which DFT may not use (6 atoms): 10 s on 4 vCPUs (AMD EPYC).", "r²SCAN+rVV10 single point, 2 runs (6 atoms): 10 s (60 k-points, spin-polarised) and 14 s (240 k-points, light settings) on 4 vCPUs.", "r²SCAN+rVV10 single point, 12 runs (spin-polarised, light settings): from 7 s (6 atoms, 240 k-points) to 27 s (24 atoms, 60 k-points) on 16 vCPUs (AMD EPYC), summing to 2.5 min.", "r²SCAN+rVV10 relaxation, 10 runs (spin-polarised): from 22 s (12 atoms, 144 k-points, 2 steps) to 2.1 min (24 atoms, 176 k-points, 4 steps) on 16 vCPUs (AMD EPYC), summing to 10 min.", "r²SCAN+rVV10 single point with band energies, 3 runs (6 atoms, 704 k-points, spin-polarised): from 21 s (bands at 15 k-points) to 45 s (bands at 724 k-points) on 16 vCPUs (AMD EPYC), summing to 95 s.", "r²SCAN+rVV10 single point with density of states (6 atoms, 128 k-points, 1,024-point k-mesh for the density of states, spin-polarised): 16 s on 16 vCPUs (Intel Xeon).", "r²SCAN+rVV10+SOC single point with density of states (6 atoms, 128 k-points, 1,024-point k-mesh for the density of states): 61 s on 16 vCPUs (AMD EPYC).", "r²SCAN+rVV10+SOC single point with band energies (6 atoms, 128 k-points, bands at 22 k-points): 23 s on 16 vCPUs (AMD EPYC).", "Together these used 4.3 vCPU-hours."]}}